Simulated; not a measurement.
{"formula": "NiCo3Cr8S16", "space_group": "Pmm2", "property": "relaxed structure and formation energy", "method": {"name": "r²SCAN", "program": "dft", "known_error": "On compounds other than oxides and halides in our tests, it missed measured formation enthalpies by 0.06 eV per atom and volumes by 1.6% on average. Its competing phases and elements may have used any of our builds. Put on one zero, their energies agreed within 0.13 meV per atom in nine of ten, but about one magnetic run in fifty ended in another state."}, "notes": ["A learned potential took the relaxation's first steps, and DFT finished it. No distortion of lower symmetry was looked for, except any that an order of spins or orbitals brings, so the crystal may be unstable against one.", "In our tests the cohesive energies of 22 transition metals missed by 0.4 eV per atom on average, and a compound carries its elements' errors in proportion.", "A label such as Co1 counts that element's sites, in the structure's order.", "r²SCAN's large moments can open a gap in a chalcogenide or pnictide of Fe, Co or Ni that is really a metal, as FeSe is, though a real gap may also be over twice as wide.", "r²SCAN can choose the wrong magnetic order, or give one to a crystal that really has none."], "caution": "Some of these results are doubtful; see the notes after them.", "values": {"formation_energy_eV_per_atom": -0.927, "cohesive_energy_eV_per_atom": 4.28, "band_gap_eV": 0.31, "density_g_per_cm3": 3.99, "volume_Å3_per_atom": 17.3, "magnetic_order": "ferrimagnetic", "kind_of_order_is_decided_in_this_method": true, "net_moment_μB_per_formula_unit": 13.0, "dimensions_of_bonding": 3, "is_polar": true, "nearest_neighbours_Å": {"Ni–S": 2.25, "Co–S": 2.28, "Cr–S": 2.38}, "neighbours": {"Ni": "4 S (2 at 2.25 and 2 at 2.29 Å) [NiS₄ tetrahedron, angles 107 to 116°]", "Co1, Co2 and Co3": "4 S at 2.28 to 2.29 Å [CoS₄ tetrahedron]", "Cr1, Cr2, Cr3 and Cr4": "6 S at 2.38 to 2.43 Å [CrS₆ octahedron, angles 85 to 95°]", "S1, S3, S4, S5, S7 and S8": "1 Co at 2.28 to 2.29 Å and 3 Cr at 2.39 to 2.40 Å", "S2 and S6": "1 Ni at 2.25 to 2.29 Å and 3 Cr at 2.38 to 2.43 Å"}, "shortest_distances_of_other_pairs_Å": {"Cr–Cr": 3.48}}, "structure": {"cell": {"a": 6.982, "b": 7.053, "c": 9.835}, "sites": [["Ni", "1a", 0, 0, 0], ["Co", "1b", 0, 0.5, 0.2574], ["Co", "1c", 0.5, 0, 0.7578], ["Co", "1d", 0.5, 0.5, 0.5054], ["Cr", "2e", 0.2493, 0, 0.3808], ["Cr", "2f", 0.2496, 0.5, 0.8819], ["Cr", "2g", 0, 0.2496, 0.6325], ["Cr", "2h", 0.5, 0.2493, 0.1306], ["S", "2e", 0.2332, 0, 0.625], ["S", "2e", 0.2639, 0, 0.1375], ["S", "2f", 0.233, 0.5, 0.6387], ["S", "2f", 0.2673, 0.5, 0.1251], ["S", "2g", 0, 0.2336, 0.3897], ["S", "2g", 0, 0.271, 0.879], ["S", "2h", 0.5, 0.2326, 0.374], ["S", "2h", 0.5, 0.2665, 0.8883]], "relaxed_in": "r²SCAN", "before_relaxation": {"source": "a calculated one from the Materials Project", "space_group": "P-4m2", "cell": {"a": 6.899, "c": 9.744}, "sites": [["Ni", "1a", 0, 0, 0], ["Co", "1c", 0.5, 0.5, 0.5], ["Co", "2g", 0, 0.5, 0.2503], ["Cr", "4j", 0.2487, 0, 0.3746], ["Cr", "4k", 0.2489, 0.5, 0.8754], ["S", "4j", 0.241, 0, 0.6212], ["S", "4j", 0.261, 0, 0.1305], ["S", "4k", 0.2396, 0.5, 0.63], ["S", "4k", 0.2584, 0.5, 0.1205]]}}, "notes_on_the_results": {"notes": ["The crystal's relaxation began in space group P-4m2 with 28 atoms in the primitive cell, and didn't keep that symmetry.", "Through its 4 S, Ni shares corners with 12 Cr. Through its 4 S, each Co shares corners with 12 Cr. Through their 6 S, Cr1 and Cr3 each share edges with 6 Cr, and corners with 1 Ni and 5 Co. Through their 6 S, Cr2 and Cr4 each share edges with 6 Cr, and corners with 2 Ni and 4 Co.", "The formation energy is relative to ferromagnetic fcc Ni, ferromagnetic fcc Co (lower in r²SCAN than its usual form), antiferromagnetic bcc Cr and orthorhombic S₈.", "No energy above the hull was calculated in this method.", "Whether the band gap is direct is left open, since the calculated cell is nearly 2 copies of a smaller one, whose bands it folds together.", "The d electrons can settle in several states here, and a plain start needn't reach the lowest. So after a first relaxation and search of the magnetic orders, the DFT code searched for it, on coarse settings and with no symmetry imposed. The r²SCAN structure and order were then found again, starting from that search's orbitals. A lower state may still exist, as in a larger cell. Each search of the orbitals was also tried with a negligible U, of 10⁻⁶ eV, which can change where it ends. The crystal isn't compared with competing phases, since their orbitals weren't searched in that way."]}, "run_times": {"relaxation_and_ground_state": ["The learned potential PET-OMat, first guess at the structure, which DFT may not use (28 atoms): 12 s on 4 vCPUs (AMD EPYC).", "r²SCAN single point, with its SCF unconverged (28 atoms, 36 k-points, spin-polarised): 10 min on 4 vCPUs (Intel Xeon).", "r²SCAN single point, 19 runs (28 atoms, spin-polarised): from 50 s (96 k-points, light settings) to 3.7 min (36 k-points) on 16 vCPUs (AMD EPYC), summing to 25 min.", "r²SCAN single point, 63 runs: from 55 s (28 atoms, 36 k-points, light settings) to 38 min (56 atoms, 18 k-points, spin-polarised, light settings) on 4 vCPUs (Intel Xeon), summing to 13 h.", "r²SCAN relaxation, 5 runs (28 atoms, spin-polarised): from 4.2 min (90 k-points, 2 steps) to 30 min (90 k-points, 10 steps) on 16 vCPUs, summing to 51 min.", "r²SCAN relaxation (28 atoms, 36 k-points, spin-polarised, 10 steps): 29 min on 4 vCPUs (Intel Xeon).", "r²SCAN single point (28 atoms, 96 k-points, light settings): 45 s on 4 vCPUs (AMD EPYC).", "r²SCAN single point, 72 runs (spin-polarised): from 23 s (28 atoms, 96 k-points, light settings) to 2.4 min (56 atoms, 100 k-points) on 16 vCPUs, summing to 64 min.", "r²SCAN relaxation, 6 runs (spin-polarised): from 38 s (28 atoms, 36 k-points, 5 steps) to 61 s (56 atoms, 16 k-points, 6 steps) on 16 vCPUs (AMD EPYC), summing to 4.7 min.", "r²SCAN search for the lowest filling of the orbitals, 6 runs (28 atoms, spin-polarised, light settings): from 72 s to 11 min (both of those: 8 k-points) on 4 vCPUs (Intel Xeon), summing to 25 min.", "r²SCAN single point with band energies (28 atoms, 90 k-points, bands at 74 k-points, spin-polarised): 7.9 min on 16 vCPUs (Intel Xeon).", "r²SCAN single point with band energies (28 atoms, 90 k-points, bands at 19 k-points, spin-polarised): 11 min on 4 vCPUs (Intel Xeon).", "Together these used 96 vCPU-hours."]}}